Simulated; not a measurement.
{"title": "Next cycle's ligand exchange, on α-cristobalite SiO₂(101) with 4.9 single silanols per nm²: first ZnMe₂ binds at O–H and loses Me as CH₄; then H₂O replaces the grafted group's Me with OH, releasing CH₄; and in this step ZrCl₄ binds at the grafted group's O–H and loses Cl as HCl", "sort": "next cycle's ligand exchange", "process": "Steps of this sort occur in a precursor's half-cycle of atomic layer deposition. These molecules and this surface are one of many combinations that were calculated for comparison, and need not be a working process.", "equation": "Zn–O–H* + ZrCl₄ → Zn–O–ZrCl₃* + HCl", "notation": "A star marks what is bound to the surface. The atoms before a grafted atom count the surface's hydrogens that its ligands have taken, and it may be bonded to more. Me is methyl.", "surface": "α-cristobalite SiO₂(101) with 4.9 single silanols per nm², carrying the product of O–H* + ZnMe₂ → O–ZnMe* + CH₄, and then of O–ZnMe* + H₂O → O–Zn(OH)* + CH₄. Its Zn atom is bonded to one O and one OH of the face's own", "molecules": ["ZnMe₂, dimethylzinc", "H₂O, water", "ZrCl₄, zirconium tetrachloride", "HCl, hydrogen chloride"], "series": [{"series": "on α-cristobalite SiO₂(101) with 4.9 single silanols per nm²: first ZnMe₂ binds at O–H and loses Me as CH₄; then H₂O replaces the grafted group's Me with OH, releasing CH₄; and in this step MCl₄ binds at the grafted group's O–H and loses Cl as HCl", "what_changes": "the central atom M", "here": "Zr"}, {"series": "on α-cristobalite SiO₂(101) with 4.9 single silanols per nm²: first ZnMe₂ binds at O–H and loses Me as CH₄; then H₂O replaces the grafted group's Me with OH, releasing CH₄; and in this step ZrL₄ binds at the grafted group's O–H and loses L as HL", "what_changes": "the ligand L", "here": "Cl"}, {"series": "on α-cristobalite SiO₂(101) with 4.9 single silanols per nm², at a grafted M–OH: ZrCl₄ binds at O–H and loses Cl as HCl", "what_changes": "the hydroxide or amide that is grafted beneath", "here": "Zn(OH)"}], "method": {"slab": "The slab was cut from the bulk crystal, with two sheets of tetrahedra. Its lowest layers are held at the bulk's places, and their cut bonds are capped with H. Its top was annealed with the learned potential PET-MAD-S 1.6, and r²SCAN+rVV10 then chose among several forms. The cell has r²SCAN+rVV10's own lattice constants. For this record DFT relaxed all but the 40 held atoms of the slab's 114 (ZnSi₃₂H₁₆O₆₅), in a periodic cell of 12.86 by 12.86 Å at 99° (1.63 nm²) that is 27.5 Å high. Any DFT that went into making the slab beforehand, as for its lattice constants, was done in our DFT code, another plane-wave PAW code.", "dft": "Plane-wave PAW DFT in VASP 6.6.1, with a cutoff of 500 eV, the Γ point alone, Gaussian smearing of 0.01 eV and a dipole correction. Each gas is one molecule in a box, at the same cutoff. The PAW datasets are VASP's Cl_h, H_GW, O_GW_new, Si, Zn_GW and Zr_sv_GW, whose projectors are applied in real space on slabs. Structures were converged on r²SCAN+rVV10's own forces, to 0.03 eV/Å unless a doubt says otherwise, by our optimiser, in which a learned potential only chooses the next point. Each energy is then a single point from a fresh start, with its total moment held at a whole number. Where a closed shell on a slab had orbitals that polarise easily, or a narrow gap, a start with opposed moments was tried too, and a triplet if that won, if the gap was narrow or, in r²SCAN+rVV10, if one atom had filled and empty levels close together. A molecule with a small gap was tried at other total moments. Other methods began from r²SCAN+rVV10's moments, and on a slab kept an open shell's total. The lowest state is given, and that search can miss a lower one. The values in HSE06-D3(BJ), rev-vdW-DF2 and RPBE are such single points on r²SCAN+rVV10's structures, and not those methods' own minima or saddles. RPBE has no dispersion term, so can put a state that dispersion binds, as it does a large adsorbed molecule, far too high. Short launches in RPBE start each run, seed its spins, and print the charges of r²SCAN+rVV10's orbitals, which they then hold still. Their energies and forces, of which VASP can warn, aren't used.", "search": "Paths were searched with the potential PET-MAD (PET-MAD-S 1.6, learned from r²SCAN without spin), with D3(BJ) added. From 2 choices of reacting atoms it relaxed 265 poses with the bonds half made, tried to climb from 33 of them to saddles, and drove the bonds from 20 other starts, and found 49 paths, repeats included. A second learned potential made 163 further searches for saddles and relaxed 200 poses of the adsorbed gas. 5 of the lowest paths were then tried in DFT. The record gives one that runs downhill from the gas if there is one, and otherwise the lowest, preferring those without side reactions. Each saddle has a negative curvature in DFT, and was followed down on both sides. A lower path, or another reaction altogether, may exist. Any barrier between the gas and the path's start wasn't searched for in DFT.", "clusters": "A value “on a cluster” is the slab's in HSE06-D3(BJ), plus the named method's less HSE06-D3(BJ)'s on H10Cl4O4Si2ZnZr, which is cut from each structure around the reacting atoms, with H on its 7 cut bonds. A gas is its own cluster. Those runs are PySCF's, all-electron and scalar-relativistic (X2C), with density fitting and no counterpoise correction. The functionals are in x2c-TZVPPall with added diffuse functions, and the VV10 and rVV10 terms are evaluated on densities that were converged without them. Whatever the cluster leaves out, such as most of a molecule's binding by dispersion, stays the hybrid's. As a test of the cut, the change from r²SCAN+rVV10 to HSE06-D3(BJ) in the barrier differs by 0.02 eV between cluster and slab, or 2% of that value. In six other cases, ωB97M-V's values on a cluster lay a mean 0.07 eV (6%) from its values on the whole slab in our DFT code, mostly binding more, and 0.19 eV (25%) for one adsorption.", "zero_point_terms": "They are harmonic, from the vibrations of 8 atoms at and around the reacting bonds, with all the others held. Each is for r²SCAN+rVV10's own states, and needn't suit a method whose value is between others. DFT's are from central differences of 0.03 Å, which soften the turning of an X–H, so that a free H₂'s or HF's reads up to about 200i cm⁻¹. "}, "known_errors": ["This sort of step missed our check against measurements. Against 4 measured apparent activation energies, of silanes with silica's OH and of water with Al–CH₃, with zero-point terms added, r²SCAN+rVV10 was off by 0.27 eV on average (31% of their mean size), and too low in 2. On the same structures the error was 0.26 eV (30%) in HSE06-D3(BJ), 0.28 eV (33%) in rev-vdW-DF2, 0.48 eV (56%) in RPBE. Of 5 differences over 0.3 eV between those cases, r²SCAN+rVV10 had the right sign in 3, and was off by 0.45 eV (55%) on average. One reference was measured in supercritical CO₂, and one is our slope through two measured rates. No barrier of a metal precursor, or on a nitride, was checked. As a rough test of energies, one molecule's ligand exchanges in r²SCAN+rVV10 released this share of a whole cycle's measured heat, which includes the film's condensation: 72% for Al₂O₃. These checks, and any counts of repeated searches, are from calculations in our DFT code, another code. On our DFT code's structures for 81 cases, VASP's barriers and energies differed from that code's by a mean 0.016 eV in r²SCAN+rVV10 (1.4% of their mean size), by 0.009 eV or less in HSE06-D3(BJ) and RPBE (under 1%), and by 0.031 eV in rev-vdW-DF2 (3%). In the 38 quickest of 64 cases that were repeated whole, r²SCAN+rVV10's values differed by a median 0.013 eV (1%). But three of those searches ended with another path or site, and had values up to fourfold, or 1.5 eV, apart.", "In 97 random steps of this kind, searched with one potential, a second search with twice the tries found a path more than 0.1 eV lower, or one with no barrier, in 16, where barriers averaged 0.9 eV. Three slower ones hadn't ended, and neither search can find a mechanism that wasn't among its routes.", "In our DFT code, a finer k-mesh moved barriers and reaction energies by under 0.01 eV on average (under 1%), and by 0.17 eV at most.", "Energies are electronic ones, extrapolated to no smearing, with no zero-point, thermal or entropy terms and no spin–orbit coupling. They hold for this slab and coverage, and the slab's size wasn't varied for this case."], "doubts": ["Some of these results are doubtful; see the notes after them."], "reacting_bonds": {"site_and_mechanism": "at an OH bonded to one Zn, with that group's own hydrogen", "bonds_to_form": ["H114–Cl116", "Zr115–O113"], "bonds_to_break": ["O113–H114"], "bonds_free_to_break_or_stay": ["Zr115–Cl116"]}, "outcome": "One saddle was found on the path. The path's largest rise is from the adsorbed complex to the products apart.", "values": [{"quantity": "barrier", "definition": "The energy of the saddle less that of the adsorbed complex. The path itself starts 0.17 eV above the latter, and no barrier between those two was calculated.", "eV": {"r²SCAN+rVV10": 1.23, "HSE06-D3(BJ)": 1.19, "rev-vdW-DF2": 1.05, "RPBE": 0.81, "ωB97M-V on a cluster": 1.41}, "agreement": "The slab's 3 methods with dispersion span 0.18 eV, or 15% of r²SCAN+rVV10's value.", "zero_point_term_to_add_eV": {"r²SCAN+rVV10": -0.13}}, {"quantity": "saddle's energy from the gas", "definition": "The energy of the saddle less that of the reactants apart. It's negative where the saddle lies below the gas's level.", "eV": {"r²SCAN+rVV10": -0.67, "HSE06-D3(BJ)": -0.72, "rev-vdW-DF2": -0.48, "RPBE": 0.32, "ωB97M-V on a cluster": -0.73}, "agreement": "The slab's 3 methods with dispersion agree on the sign, and span 0.24 eV, or 36% of r²SCAN+rVV10's value. RPBE, without dispersion, has the opposite sign to r²SCAN+rVV10.", "zero_point_term_to_add_eV": {"r²SCAN+rVV10": -0.11}}, {"quantity": "reverse barrier", "definition": "The energy of the saddle less that of the path's end.", "eV": {"r²SCAN+rVV10": 0.24, "HSE06-D3(BJ)": 0.28, "rev-vdW-DF2": 0.26, "RPBE": 0.26, "ωB97M-V on a cluster": 0.33}, "agreement": "The slab's 3 methods with dispersion span 0.04 eV, or 17% of r²SCAN+rVV10's value.", "zero_point_term_to_add_eV": {"r²SCAN+rVV10": -0.06}}, {"quantity": "largest rise", "definition": "Each method's own largest rise from one state to a later one, between the reactants and the products, among the states that it calculated. In r²SCAN+rVV10 it's from the adsorbed complex to the products apart.", "eV": {"r²SCAN+rVV10": 1.47, "HSE06-D3(BJ)": 1.35, "rev-vdW-DF2": 1.22, "RPBE": 0.81, "ωB97M-V on a cluster": 1.5}, "agreement": "The slab's 3 methods with dispersion span 0.25 eV, or 17% of r²SCAN+rVV10's value.", "zero_point_term_to_add_eV": {"r²SCAN+rVV10": -0.14}}, {"quantity": "adsorption energy", "definition": "The energy of the adsorbed complex less that of the reactants apart. It's negative where the gas binds, before it reacts. Only places near the reacting sites were searched.", "eV": {"r²SCAN+rVV10": -1.89, "HSE06-D3(BJ)": -1.91, "rev-vdW-DF2": -1.53, "RPBE": -0.49, "ωB97M-V on a cluster": -2.14}, "agreement": "The slab's 3 methods with dispersion agree on the sign, and span 0.38 eV, or 20% of r²SCAN+rVV10's value. RPBE, without dispersion, has the same sign as r²SCAN+rVV10.", "zero_point_term_to_add_eV": {"r²SCAN+rVV10": 0.02}}, {"quantity": "reaction energy", "definition": "The energy of the products apart less that of the reactants apart. It's negative where the step releases energy. The surface after was relaxed from this path's end, and may not be in its lowest form.", "eV": {"r²SCAN+rVV10": -0.42, "HSE06-D3(BJ)": -0.56, "rev-vdW-DF2": -0.32, "RPBE": 0.0, "ωB97M-V on a cluster": -0.64}, "agreement": "The slab's 3 methods with dispersion agree on the sign, and span 0.24 eV, or 57% of r²SCAN+rVV10's value.", "zero_point_term_to_add_eV": {"r²SCAN+rVV10": -0.12}}, {"quantity": "reaction energy to the lowest product found", "definition": "The same equation's energy, to the lowest product of a separate search over sites and conformers, which a learned potential proposed and DFT relaxed. No path to that product was calculated. This case's series take this value. Its route or site, before it relaxed: from another case's search, with the protons on and beside the graft free to move. In it O97 is bonded to H110 and Si73; O99 is bonded to H111 and Si75; O100 is bonded to H103 and Si76; H101 is bonded to O104; H102 is bonded to O106; H103 is bonded to O100; O104 is bonded to H101 and Si81; O105 is bonded to Si82, Zr115 and Zn112; O106 is bonded to H102 and Si83; O107 is bonded to H109 and Si84; H109 is bonded to O107; H110 is bonded to O97; H111 is bonded to O99; O113 is bonded to H114, Zn112 and Zr115; H114 is bonded to O113; Zr115 is bonded to O105, O113, Cl119, Cl118 and Cl117.", "eV": {"r²SCAN+rVV10": -1.05, "HSE06-D3(BJ)": -1.13, "rev-vdW-DF2": -0.84, "RPBE": -0.23}, "agreement": "The slab's 3 methods with dispersion agree on the sign, and span 0.29 eV, or 28% of r²SCAN+rVV10's value. RPBE, without dispersion, has the same sign as r²SCAN+rVV10."}, {"quantity": "reaction energy before anything leaves", "definition": "The energy of the path's end less that of the reactants apart.", "eV": {"r²SCAN+rVV10": -0.91, "HSE06-D3(BJ)": -1.0, "rev-vdW-DF2": -0.74, "RPBE": 0.06, "ωB97M-V on a cluster": -1.06}, "agreement": "The slab's 3 methods with dispersion agree on the sign, and span 0.26 eV, or 29% of r²SCAN+rVV10's value. RPBE, without dispersion, has the opposite sign to r²SCAN+rVV10.", "zero_point_term_to_add_eV": {"r²SCAN+rVV10": -0.06}}, {"quantity": "desorption energy of what leaves", "definition": "The energy of the products apart less that of the path's end. It includes the surface's relaxation afterwards, and no barrier to it was searched for.", "eV": {"r²SCAN+rVV10": 0.49, "HSE06-D3(BJ)": 0.44, "rev-vdW-DF2": 0.43, "RPBE": -0.06, "ωB97M-V on a cluster": 0.42}, "agreement": "The slab's 3 methods with dispersion agree on the sign, and span 0.06 eV, or 12% of r²SCAN+rVV10's value. RPBE, without dispersion, has the opposite sign to r²SCAN+rVV10.", "zero_point_term_to_add_eV": {"r²SCAN+rVV10": -0.07}}], "rate_constants": {"about": "log₁₀ of rates in s⁻¹ over one saddle at one site, by harmonic transition-state theory. Each takes its method's energies, and r²SCAN+rVV10's quantum vibrations of the atoms that the zero-point terms cover, with those under 50 cm⁻¹ raised to that. The spread is that of the methods with dispersion. It isn't the whole error, since tunnelling, other paths, anharmonic motion and the other atoms' entropy are left out. None is given where a barrier is too low for the theory, or from a molecule that the method binds by under 3kT. They haven't been checked against measurements, and aren't rates of growth or etching.", "tables": [{"of": "From the adsorbed complex over the saddle. The molecule can desorb instead, so this doesn't rank gases by how readily they react. The products lie above this saddle, so the whole step can be far slower.", "rates": [{"celsius": 100, "log10_per_second": {"r²SCAN+rVV10": -1.6, "HSE06-D3(BJ)": -1.2, "rev-vdW-DF2": 0.8, "RPBE": 4.0, "ωB97M-V on a cluster": -4.1}, "spread_in_decades": 4.9}, {"celsius": 200, "log10_per_second": {"r²SCAN+rVV10": 1.5, "HSE06-D3(BJ)": 1.9, "rev-vdW-DF2": 3.4, "RPBE": 6.0, "ωB97M-V on a cluster": -0.4}, "spread_in_decades": 3.8}, {"celsius": 300, "log10_per_second": {"r²SCAN+rVV10": 3.6, "HSE06-D3(BJ)": 3.9, "rev-vdW-DF2": 5.2, "RPBE": 7.2, "ωB97M-V on a cluster": 2.0}, "spread_in_decades": 3.2}, {"celsius": 400, "log10_per_second": {"r²SCAN+rVV10": 5.1, "HSE06-D3(BJ)": 5.3, "rev-vdW-DF2": 6.4, "RPBE": 8.2, "ωB97M-V on a cluster": 3.7}, "spread_in_decades": 2.7}]}, {"of": "Backwards from the path's end over the saddle. The molecule can desorb instead, so this doesn't rank gases by how readily they react.", "rates": [{"celsius": 100, "log10_per_second": {"r²SCAN+rVV10": 10.1, "HSE06-D3(BJ)": 9.6, "rev-vdW-DF2": 9.9, "RPBE": null, "ωB97M-V on a cluster": 9.0}, "spread_in_decades": 1.1}, {"celsius": 200, "log10_per_second": {"r²SCAN+rVV10": 10.7, "HSE06-D3(BJ)": 10.3, "rev-vdW-DF2": 10.5, "RPBE": null, "ωB97M-V on a cluster": 9.8}, "spread_in_decades": 0.9}, {"celsius": 300, "log10_per_second": {"r²SCAN+rVV10": 11.1, "HSE06-D3(BJ)": 10.7, "rev-vdW-DF2": 10.9, "RPBE": null, "ωB97M-V on a cluster": 10.3}, "spread_in_decades": 0.8}, {"celsius": 400, "log10_per_second": {"r²SCAN+rVV10": 11.3, "HSE06-D3(BJ)": 11.0, "rev-vdW-DF2": 11.2, "RPBE": null, "ωB97M-V on a cluster": 10.7}, "spread_in_decades": 0.6}]}]}, "notes": ["Where two minima follow each other on the path, the saddle between them wasn't located. They can differ in conformation or in bonding.", "In the search for the lowest product the protons around the graft could move. So its bridging O usually keeps an H, with a neighbouring group having lost one instead, and the graft can gain a further bond to the surface. The equation shows neither.", "HSE06-D3(BJ)'s exact exchange is on VASP's coarser grid (PRECFOCK = Fast). "], "states": {"about": "All of these are r²SCAN+rVV10's, unless a key names another method. An atom's number is its place in the cell, and a bonded neighbour is any atom within about 1.3 times the sum of the covalent radii, which at a saddle can be a mere contact. Energies count from the surface before the step, with any arriving gas far away. An imaginary wavenumber is from DFT's curvature along a direction that the optimiser's model gave, so its size is roughly a lower limit. Stiff vibrations are the harmonic ones above 1300 cm⁻¹, of the atoms around the reacting bonds alone. A slab's gap and edges are those of the whole thin slab at its k-points, surface states and underside included, so they aren't the material's own. Where a molecule has no bound empty level, its LUMO is a state of its box. The dipole is the whole cell's, and is positive where its positive end is on top. Bader's charges are from VASP's smooth valence density, in basins that critic2 found, and in tests lay up to 0.23 e from those of our DFT code (about 6% of Si's, and 10% of H's). ", "in_order": [{"state": "the surface before the step", "is": "a minimum", "lengths_Å": {"O113–H114": 0.96}, "stiff_vibrations_per_cm": [3832], "bonded_neighbours_Å": {"O113": "H114 0.96, Zn112 1.81", "H114": "O113 0.96"}, "bader_charges_e": {"O113": -1.28, "H114": 0.66}, "gap_eV": {"r²SCAN+rVV10": 5.6, "HSE06-D3(BJ)": 6.74}, "band_edges_from_the_vacuum_eV": {"r²SCAN+rVV10": {"highest_filled": -7.45, "lowest_empty": -1.85}, "HSE06-D3(BJ)": {"highest_filled": -8.38, "lowest_empty": -1.64}}, "dipole_e_Å": -0.08}, {"state": "the arriving gas", "is": "a molecule of ZrCl₄", "lengths_Å": {"Zr115–Cl116": 2.32}, "bonded_neighbours_Å": {"Zr115": "Cl118 2.32, Cl117 2.32, Cl116 2.32, Cl119 2.32", "Cl116": "Zr115 2.32"}, "bader_charges_e": {"Zr115": 2.34, "Cl116": -0.58}, "homo_lumo_gap_eV": {"r²SCAN+rVV10": 5.3, "HSE06-D3(BJ)": 6.2}}, {"state": "the adsorbed complex", "is": "a minimum off the path, the lowest that was found with the gas whole, which may lie at another site", "energy_eV": -1.89, "lengths_Å": {"Zr115–Cl116": 2.4, "Zr115–O113": 2.12, "Cl117–Zn112": 2.31}, "stiff_vibrations_per_cm": [3743], "bonded_neighbours_Å": {"Zn112": "O98 1.84, O113 1.98, O104 2.21, Cl117 2.31", "O113": "H114 0.97, Zn112 1.98, Zr115 2.12", "Zr115": "O113 2.12, O105 2.42, Cl118 2.34, Cl116 2.40, Cl119 2.42, Cl117 2.59", "Cl116": "Zr115 2.40", "Cl117": "Zn112 2.31, Zr115 2.59"}, "bader_charges_e": {"Zn112": 1.33, "O113": -1.29, "Zr115": 2.49, "Cl116": -0.65, "Cl117": -0.63, "sum over the atoms from the gas": -0.04}, "gap_eV": {"r²SCAN+rVV10": 4.57, "HSE06-D3(BJ)": 5.53}, "dipole_e_Å": -0.7, "other_bonds_since_the_reactants": "O105–Zr115 and Zn112–Cl117 formed"}, {"state": "the path's start", "is": "a minimum", "energy_eV": -1.72, "lengths_Å": {"H114–Cl116": 2.74, "Zr115–O113": 2.11, "O113–H114": 0.98, "Zr115–Cl116": 2.42}, "other_bonds_since_the_reactants": "O105–Zn112 formed, and O104–Zn112 parted"}, {"state": "the saddle", "is": "a saddle", "energy_eV": -0.67, "lengths_Å": {"H114–Cl116": 1.39, "Zr115–O113": 1.91, "O113–H114": 1.51, "Zr115–Cl116": 2.87}, "angles_deg": {"O113–H114–Cl116": 147, "Zr115–Cl116–H114": 56, "H114–O113–Zr115": 88, "Cl116–Zr115–O113": 68}, "imaginary_wavenumber_per_cm": 280, "stiff_vibrations_per_cm": [1673], "bonded_neighbours_Å": {"O113": "Zn112 1.86, Zr115 1.91", "H114": "Cl116 1.39", "Zr115": "O113 1.91, Cl119 2.34, Cl118 2.39, Cl117 2.40, Cl116 2.87", "Cl116": "H114 1.39, Zr115 2.87"}, "bader_charges_e": {"O113": -1.19, "H114": 0.47, "Zr115": 2.42, "Cl116": -0.51}, "gap_eV": {"r²SCAN+rVV10": 4.56, "HSE06-D3(BJ)": 5.76}, "dipole_e_Å": -0.33, "other_bonds_since_the_reactants": "O105–Zn112 formed"}, {"state": "intermediate 1", "is": "a minimum", "energy_eV": -0.95, "lengths_Å": {"H114–Cl116": 1.33, "Zr115–O113": 1.85, "O113–H114": 2.66, "Zr115–Cl116": 2.87}, "other_bonds_since_the_reactants": "O105–Zn112 formed, and O104–Zn112 parted"}, {"state": "the path's end", "is": "a minimum", "energy_eV": -0.91, "lengths_Å": {"H114–Cl116": 1.33, "Zr115–O113": 1.85, "O113–H114": 2.66, "Zr115–Cl116": 2.87}, "stiff_vibrations_per_cm": [2291], "bonded_neighbours_Å": {"O113": "Zn112 1.81, Zr115 1.85", "H114": "Cl116 1.33", "Zr115": "O113 1.85, Cl119 2.36, Cl118 2.42, Cl117 2.43, Cl116 2.87", "Cl116": "H114 1.33, Zr115 2.87"}, "bader_charges_e": {"O113": -1.17, "H114": 0.44, "Zr115": 2.42, "Cl116": -0.43}, "gap_eV": {"r²SCAN+rVV10": 5.03, "HSE06-D3(BJ)": 6.03}, "dipole_e_Å": -0.59, "other_bonds_since_the_reactants": "O105–Zn112 formed, and O104–Zn112 parted"}, {"state": "the surface after the step", "is": "a minimum", "lengths_Å": {"Zr115–O113": 1.83}, "bonded_neighbours_Å": {"O113": "Zn112 1.82, Zr115 1.83", "Zr115": "O113 1.83, Cl119 2.35, Cl118 2.38, Cl117 2.39"}, "bader_charges_e": {"O113": -1.15, "Zr115": 2.39}, "gap_eV": {"r²SCAN+rVV10": 5.05, "HSE06-D3(BJ)": 6.26}, "band_edges_from_the_vacuum_eV": {"r²SCAN+rVV10": {"highest_filled": -8.0, "lowest_empty": -2.94}, "HSE06-D3(BJ)": {"highest_filled": -8.89, "lowest_empty": -2.63}}, "dipole_e_Å": -0.31}, {"state": "the leaving gas", "is": "a molecule of HCl", "lengths_Å": {"H114–Cl116": 1.28}, "stiff_vibrations_per_cm": [2972], "bonded_neighbours_Å": {"H114": "Cl116 1.28", "Cl116": "H114 1.28"}, "bader_charges_e": {"H114": 0.29, "Cl116": -0.29}, "homo_lumo_gap_eV": {"r²SCAN+rVV10": 7.79, "HSE06-D3(BJ)": 8.31}}]}, "structures": {"about": "Positions in Å of the reacting groups and the atoms that hold them, with the vacuum along +z. The slab is periodic in its plane, so two bonded atoms may be printed a cell apart. The minima and saddles are r²SCAN+rVV10's.", "the path's start": "Zn112 2.27 12.79 14.44; O113 3.56 13.43 15.68; H114 4.33 12.85 15.52; Zr115 4.07 15.24 16.62; Cl116 6.27 14.78 15.72; Cl117 4.15 17.47 15.77; Cl118 1.63 15.41 16.92; Cl119 4.61 15.09 18.88", "the saddle": "Zn112 2.46 12.72 14.46; O113 3.46 13.66 15.70; H114 4.96 13.60 15.71; Zr115 3.57 15.22 16.81; Cl116 6.16 14.20 16.09; Cl117 4.33 17.27 15.82; Cl118 1.24 15.74 16.96; Cl119 4.13 14.80 19.05", "the path's end": "Zn112 2.24 12.68 14.50; O113 3.38 13.37 15.71; H114 5.54 11.80 15.67; Zr115 4.35 14.52 16.77; Cl116 5.98 12.16 16.88; Cl117 6.41 15.41 15.84; Cl118 2.94 16.44 16.35; Cl119 4.10 14.21 19.10"}, "notes_on_the_results": {"doubts": ["This path's product lies 0.6 eV above the lowest that was found in r²SCAN+rVV10, so the rise to it is this path's alone, and the step's may be far lower.", "The prepared hydroxide is metastable. ", "In the lowest product the silanols' H atoms are numbered otherwise than in the surface before the step, though only one has moved."]}, "run_times": ["search for the lowest product with the learned potential PET-MAD and D3(BJ), 3 runs (119 to 121 atoms): 494 to 933 s each on 16 vCPUs (AMD EPYC).", "first guesses at the step's saddles with the learned potential PET-MAD and D3(BJ), 3 runs (119 to 121 atoms): 316 to 495 s each on 16 vCPUs (AMD EPYC).", "relaxations with a learned potential, and not DFT, 4 runs (114 to 119 atoms): 25 to 54 s each on one shared H100.", "checks of the proposed structures with the learned potential PET-MAD and D3(BJ), 4 runs (119 to 121 atoms): 36 to 329 s each on 8 vCPUs (AMD EPYC, Intel Xeon).", "search for the step's paths with the learned potential PET-MAD and D3(BJ) (119 atoms): 3,348 s on 16 vCPUs (AMD EPYC).", "searches for saddles and their ends with a learned potential, and not DFT, 3 runs (119 atoms): 15 to 146 s each on one shared H100.", "relaxations with the learned potential PET-MAD and D3(BJ), 2 runs (117 atoms): 83 to 110 s each on 16 vCPUs (AMD EPYC, Intel Xeon).", "single points of a molecule or a capped cluster in HSE06-D3(BJ), ωB97M-V, r²SCAN+rVV10, in a triple-zeta basis, in PySCF, 3 runs (2 to 17 atoms): 10 to 133 s each on 8 vCPUs (AMD EPYC, Intel Xeon).", "single points of a molecule or a capped cluster in HSE06-D3(BJ), ωB97M-V, r²SCAN+rVV10, in a triple-zeta basis, in PySCF, 4 runs (20 to 22 atoms): 211 to 350 s each on 16 vCPUs (AMD EPYC)."]}